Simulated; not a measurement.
{"formula": "CaV2O5", "space_group": "Pmmn", "property": "shifts of the vibrations at Γ with pressure", "method": {"name": "harmonic modes at Γ, from force constants by displacements in r²SCAN+U, in cells with 2% less and more volume, with the shape and atoms relaxed, in the same magnetic order", "program": "The DFT code, with our own scripts for the modes and their slopes", "known_error": "We haven't tested a magnet's slopes against measurement, but in 14 insulators without moments, half of 62 measured slopes, all under 10 cm⁻¹ per GPa, were met within 0.4."}, "notes": ["A Grüneisen parameter is −d ln ν/d ln V, and a slope is that times the frequency over the bulk modulus, both at zero pressure and 0 K.", "In our tests, two codes' Grüneisen parameters differed by up to 0.15 for lines above 170 cm⁻¹, and mostly by up to 0.4 for those from 90 to 150, and none under 90 was compared. For a line near 90 cm⁻¹ that pressure softens fast, they were −5.9 and −4.4.", "Polar modes are taken at their transverse frequencies.", "The remaining notes are on the crystal's structure and ground state.", "r²SCAN+U can choose the wrong magnetic order, or give one to a crystal that really has none.", "A U can give moments to a compound with one d electron that really has none, as it does the metal SrVO₃, and VO₂, whose ions really pair."], "values": {"highest_mode_slope_cm-1_per_GPa": 0.2, "highest_mode_gruneisen_parameter": 0.02, "least_gruneisen_parameter_of_modes_from_50_cm-1": 0.02, "modes": [{"frequency_cm-1": 92, "symmetry": "Ag", "allowed_in": "Raman", "gruneisen_parameter": 0.6, "slope_cm-1_per_GPa": 0.8, "kinetic_energy_and_motion": "V 38%, O 32%, Ca 30%"}, {"frequency_cm-1": 116, "symmetry": "Au", "allowed_in": "neither Raman nor infrared", "gruneisen_parameter": 1.8, "slope_cm-1_per_GPa": 3.0, "kinetic_energy_and_motion": "V 53%, O 47%"}, {"frequency_cm-1": 124, "symmetry": "B2u", "allowed_in": "infrared", "gruneisen_parameter": 1.7, "slope_cm-1_per_GPa": 3.0, "kinetic_energy_and_motion": "V 52%, O 47%"}, {"frequency_cm-1": 138, "symmetry": "B3g", "allowed_in": "Raman", "gruneisen_parameter": 1.1, "slope_cm-1_per_GPa": 2.2, "kinetic_energy_and_motion": "O 42%, Ca 37%, V 21%"}, {"frequency_cm-1": 139, "symmetry": "B2g", "allowed_in": "Raman", "gruneisen_parameter": 0.8, "slope_cm-1_per_GPa": 1.5, "kinetic_energy_and_motion": "Ca 49%, O 36%, V 16%"}, {"frequency_cm-1": 180, "symmetry": "B1g", "allowed_in": "Raman", "gruneisen_parameter": 2.28, "slope_cm-1_per_GPa": 5.9, "kinetic_energy_and_motion": "O 77%, V 23%"}, {"frequency_cm-1": 194, "symmetry": "B2u", "allowed_in": "infrared", "gruneisen_parameter": 2.91, "slope_cm-1_per_GPa": 8.1, "kinetic_energy_and_motion": "Ca 71%, O 15%"}, {"frequency_cm-1": 200, "symmetry": "B1u", "allowed_in": "infrared", "gruneisen_parameter": 0.91, "slope_cm-1_per_GPa": 2.6, "kinetic_energy_and_motion": "V 39%, O 31%, Ca 29%"}, {"frequency_cm-1": 206, "symmetry": "B3u", "allowed_in": "infrared", "gruneisen_parameter": 1.65, "slope_cm-1_per_GPa": 4.8, "kinetic_energy_and_motion": "Ca 74%"}, {"frequency_cm-1": 209, "symmetry": "B3g", "allowed_in": "Raman", "gruneisen_parameter": 1.39, "slope_cm-1_per_GPa": 4.1, "kinetic_energy_and_motion": "Ca 41%, V 37%, O 21%"}, {"frequency_cm-1": 217, "symmetry": "B2g", "allowed_in": "Raman", "gruneisen_parameter": 2.1, "slope_cm-1_per_GPa": 6.5, "kinetic_energy_and_motion": "O 52%, Ca 38%"}, {"frequency_cm-1": 233, "symmetry": "B3u", "allowed_in": "infrared", "gruneisen_parameter": 0.78, "slope_cm-1_per_GPa": 2.6, "kinetic_energy_and_motion": "O 89%"}, {"frequency_cm-1": 239, "symmetry": "Ag", "allowed_in": "Raman", "gruneisen_parameter": 1.16, "slope_cm-1_per_GPa": 4.0, "kinetic_energy_and_motion": "Ca 65%, O 25%"}, {"frequency_cm-1": 243, "symmetry": "B2u", "allowed_in": "infrared", "gruneisen_parameter": 0.58, "slope_cm-1_per_GPa": 2.0, "kinetic_energy_and_motion": "O 86%"}, {"frequency_cm-1": 246, "symmetry": "Au", "allowed_in": "neither Raman nor infrared", "gruneisen_parameter": 1.03, "slope_cm-1_per_GPa": 3.6, "kinetic_energy_and_motion": "O 78%, V 22%"}, {"frequency_cm-1": 248, "symmetry": "B1u", "allowed_in": "infrared", "gruneisen_parameter": 0.92, "slope_cm-1_per_GPa": 3.2, "kinetic_energy_and_motion": "Ca 50%, O 29%, V 22%"}, {"frequency_cm-1": 255, "symmetry": "B3g", "allowed_in": "Raman", "gruneisen_parameter": 1.26, "slope_cm-1_per_GPa": 4.6, "kinetic_energy_and_motion": "O 59%, V 25%, Ca 16%"}, {"frequency_cm-1": 295, "symmetry": "B1u", "allowed_in": "infrared", "gruneisen_parameter": 0.21, "slope_cm-1_per_GPa": 0.9, "kinetic_energy_and_motion": "O 90%"}, {"frequency_cm-1": 295, "symmetry": "Ag", "allowed_in": "Raman", "gruneisen_parameter": 0.19, "slope_cm-1_per_GPa": 0.8, "kinetic_energy_and_motion": "O 80%, V 19%"}, {"frequency_cm-1": 298, "symmetry": "B2g", "allowed_in": "Raman", "gruneisen_parameter": 0.29, "slope_cm-1_per_GPa": 1.2, "kinetic_energy_and_motion": "O 46%, V 46%"}, {"frequency_cm-1": 325, "symmetry": "B1g", "allowed_in": "Raman", "gruneisen_parameter": 0.38, "slope_cm-1_per_GPa": 1.8, "kinetic_energy_and_motion": "V 68%, O 32%"}, {"frequency_cm-1": 340, "symmetry": "B3g", "allowed_in": "Raman", "gruneisen_parameter": 0.72, "slope_cm-1_per_GPa": 3.5, "kinetic_energy_and_motion": "O 59%, V 38%"}, {"frequency_cm-1": 341, "symmetry": "Ag", "allowed_in": "Raman", "gruneisen_parameter": 0.41, "slope_cm-1_per_GPa": 2.0, "kinetic_energy_and_motion": "O 86%"}, {"frequency_cm-1": 372, "symmetry": "B1u", "allowed_in": "infrared", "gruneisen_parameter": 0.15, "slope_cm-1_per_GPa": 0.8, "kinetic_energy_and_motion": "O 95%"}, {"frequency_cm-1": 381, "symmetry": "B3g", "allowed_in": "Raman", "gruneisen_parameter": 0.47, "slope_cm-1_per_GPa": 2.6, "kinetic_energy_and_motion": "O 63%, V 37%"}, {"frequency_cm-1": 383, "symmetry": "B3u", "allowed_in": "infrared", "gruneisen_parameter": 0.19, "slope_cm-1_per_GPa": 1.1, "kinetic_energy_and_motion": "O 87%"}, {"frequency_cm-1": 389, "symmetry": "B2g", "allowed_in": "Raman", "gruneisen_parameter": 0.2, "slope_cm-1_per_GPa": 1.1, "kinetic_energy_and_motion": "O 75%, V 20%"}, {"frequency_cm-1": 426, "symmetry": "Ag", "allowed_in": "Raman", "gruneisen_parameter": 0.28, "slope_cm-1_per_GPa": 1.7, "kinetic_energy_and_motion": "V 61%, O 39%"}, {"frequency_cm-1": 428, "symmetry": "B2u", "allowed_in": "infrared", "gruneisen_parameter": 0.27, "slope_cm-1_per_GPa": 1.6, "kinetic_energy_and_motion": "O 76%, V 24%"}, {"frequency_cm-1": 479, "symmetry": "Ag", "allowed_in": "Raman", "gruneisen_parameter": 0.47, "slope_cm-1_per_GPa": 3.2, "kinetic_energy_and_motion": "O 64%, V 36%; stretches V–O"}, {"frequency_cm-1": 516, "symmetry": "B1u", "allowed_in": "infrared", "gruneisen_parameter": 0.17, "slope_cm-1_per_GPa": 1.3, "kinetic_energy_and_motion": "O 73%, V 27%"}, {"frequency_cm-1": 525, "symmetry": "B2u", "allowed_in": "infrared", "gruneisen_parameter": 0.89, "slope_cm-1_per_GPa": 6.7, "kinetic_energy_and_motion": "O 70%, V 30%; stretches V–O"}, {"frequency_cm-1": 538, "symmetry": "B3g", "allowed_in": "Raman", "gruneisen_parameter": 0.62, "slope_cm-1_per_GPa": 4.8, "kinetic_energy_and_motion": "O 99%; stretches V–O"}, {"frequency_cm-1": 544, "symmetry": "Ag", "allowed_in": "Raman", "gruneisen_parameter": 0.55, "slope_cm-1_per_GPa": 4.3, "kinetic_energy_and_motion": "O 98%; stretches V–O"}, {"frequency_cm-1": 563, "symmetry": "Au", "allowed_in": "neither Raman nor infrared", "gruneisen_parameter": 0.81, "slope_cm-1_per_GPa": 6.5, "kinetic_energy_and_motion": "O 75%, V 25%; stretches V–O"}, {"frequency_cm-1": 566, "symmetry": "B3u", "allowed_in": "infrared", "gruneisen_parameter": 0.82, "slope_cm-1_per_GPa": 6.6, "kinetic_energy_and_motion": "O 76%, V 24%; stretches V–O"}, {"frequency_cm-1": 632, "symmetry": "B1g", "allowed_in": "Raman", "gruneisen_parameter": 0.74, "slope_cm-1_per_GPa": 6.7, "kinetic_energy_and_motion": "O 91%; stretches V–O"}, {"frequency_cm-1": 634, "symmetry": "B2g", "allowed_in": "Raman", "gruneisen_parameter": 0.74, "slope_cm-1_per_GPa": 6.7, "kinetic_energy_and_motion": "O 92%; stretches V–O"}, {"frequency_cm-1": 648, "symmetry": "B1u", "allowed_in": "infrared", "gruneisen_parameter": 0.46, "slope_cm-1_per_GPa": 4.3, "kinetic_energy_and_motion": "O 70%, V 30%; stretches V–O"}, {"frequency_cm-1": 674, "symmetry": "B2u", "allowed_in": "infrared", "gruneisen_parameter": 1.02, "slope_cm-1_per_GPa": 9.8, "kinetic_energy_and_motion": "O 95%; stretches V–O"}, {"frequency_cm-1": 743, "symmetry": "B3g", "allowed_in": "Raman", "gruneisen_parameter": 1.11, "slope_cm-1_per_GPa": 11.8, "kinetic_energy_and_motion": "O 82%, V 16%; stretches V–O"}, {"frequency_cm-1": 889, "symmetry": "B2u", "allowed_in": "infrared", "gruneisen_parameter": 0.1, "slope_cm-1_per_GPa": 1.3, "kinetic_energy_and_motion": "O 75%, V 25%; stretches V–O"}, {"frequency_cm-1": 925, "symmetry": "B1u", "allowed_in": "infrared", "gruneisen_parameter": 0.02, "slope_cm-1_per_GPa": 0.3, "kinetic_energy_and_motion": "O 75%, V 25%; stretches V–O"}, {"frequency_cm-1": 925, "symmetry": "B3g", "allowed_in": "Raman", "gruneisen_parameter": 0.08, "slope_cm-1_per_GPa": 1.0, "kinetic_energy_and_motion": "O 75%, V 25%; stretches V–O"}, {"frequency_cm-1": 943, "symmetry": "Ag", "allowed_in": "Raman", "gruneisen_parameter": 0.02, "slope_cm-1_per_GPa": 0.2, "kinetic_energy_and_motion": "O 74%, V 25%; stretches V–O"}], "bulk_modulus_GPa": 70, "percent_change_of_axes_for_1_percent_of_volume": {"a": 0.07, "b": 0.21, "c": 0.72}}, "structure": {"origin_choice": 2, "cell": {"a": 3.57, "b": 11.334, "c": 4.943}, "sites": [["Ca", "2a", 0.25, 0.25, 0.1525], ["V", "4e", 0.25, 0.5966, 0.3878], ["O", "2b", 0.25, 0.75, 0.5463], ["O", "4e", 0.25, 0.0745, 0.4644], ["O", "4e", 0.25, 0.6242, 0.0601]], "relaxed_in": "r²SCAN+U (U = 1 eV on V)", "starting_structure": "a calculated one from the Materials Project"}, "ground_state": {"method": "r²SCAN+U", "program": "dft", "energy_above_hull_meV_per_atom": 0, "magnetic_order": "antiferromagnetic"}, "notes_on_the_results": {"notes": ["A separate calculation of its harmonic spectrum, by frozen waves, found no imaginary mode at its own wavevectors."]}, "run_times": {"this_property": ["r²SCAN+U relaxation in a fixed cell, 8 runs (16 atoms, 216 k-points, spin-polarised): from 18 s (2 steps) to 57 s (6 steps) on 16 vCPUs (AMD EPYC), summing to 4.5 min.", "r²SCAN+U finite-difference Γ-point phonons with their ground state, 3 runs (16 atoms, 72 k-points, spin-polarised): 10 to 12 min each on 16 vCPUs (AMD EPYC), summing to 33 min.", "Together these used 10 vCPU-hours."]}}